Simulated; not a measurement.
{"film": "amorphous In–Zn oxide (In:Zn = 1:1)", "defect": "an oxygen vacancy", "method": "Plane-wave PAW DFT in VASP 6.6.1, with the potentials In_d, Ga_d_GW, Zn, O and H, at 450 eV, in a periodic amorphous cell of about 72 metal atoms, made self-consistent at the one k-point (¼, ¼, ¼). Each run begins with a rough one in PBEsol, which in a charged cell gives a BRMIX warning, as it starts from neutral atoms. Every run is a single point at a structure that r²SCAN relaxed in our DFT code, in a cell that a learned potential had quenched. A defect's structure is a minimum from a search about one site. It needn't be the lowest there, nor its charge the stable one. The cell has one defect for about 100 O, and a uniform background cancels any charge. Its O are matched to the perfect film's by the least movement, which also names any vacant site, and a distance from the defect is from the nearest of that site and its H. r²SCAN and LAK are meta-GGAs, and HSE06 is a screened hybrid. A hyperfine coupling, as ESR or ENDOR sees it, is between the cell's one unpaired electron and a nucleus, with the atoms at rest, scalar relativity and no spin–orbit coupling. It has an isotropic (Fermi contact) part and a dipolar one, and its principal values include both. The core's polarisation is included for O, and left out for the metals. The nuclear g-factors are 5.586 for ¹H, −0.758 for ¹⁷O, 1.231 for ¹¹⁵In, 1.344 for ⁶⁹Ga and 0.350 for ⁶⁷Zn, from PySCF's table. An atom's spin is that within its own sphere, so the atoms' spins add up to less than one, and H's small sphere holds only about 37% of a neutral H atom's. The spread is the share of the atoms over which the spin lies, by the participation ratio of their spins' sizes. The pattern's standard deviation is that in field of all the ESR lines together, resolved splittings included, from the couplings of all the cell's In, Ga and H, taken as those isotopes, over all directions, at a g of 2 and in a much greater field. It isn't one line's width, and where one nucleus gives most of it, ESR may see separate lines. In, Ga and Zn count as bonded to O within 2.65, 2.35 and 2.5 Å, and to H within 2.45, 2.2 and 2.25, and H to O within 1.3.", "film's_making": "The film is modelled by 7 cubic, periodic and stoichiometric cells of 162 atoms, with no surface and no hydrogen of their own. A learned potential cooled each from a melt, at 10 K/ps from 1,900 to 700 K, at no pressure. 5 more of this film's cells were dropped for beginning to crystallise. r²SCAN relaxed the cells to zero pressure, though a cube keeps a shear stress of about 1 GPa, and aged them: it put a vacancy (neutral, and +2) or a proton at each O, or a hydride beside each metal atom, relaxed, undid that and relaxed again, and kept any form that was over 0.04 eV lower with no O–O or metal–metal bond. A wider search can still find lower ones. A sputtered or ALD film isn't made so, and its structure may differ.", "known_errors": "Such a form is almost never the stable one, and many sites have none. Of about 2,100, 99% lay over the mean of the two neighbouring charges in HSE06, and a neutral H atom by 1.7 to 3.2 eV. In eight small radicals in r²SCAN, each element's largest principal values were on average within 3% of those of PySCF with all electrons. In another, whose spin lies in a p orbital of O, r²SCAN's isotropic part there was 50% too large, and HSE06's 4%. At a Zn with spin in its d shell, the core's term that is left out can exceed the isotropic coupling. In six defects' cells in r²SCAN, four k-points moved the largest isotropic coupling by at most 3%, though in three the gap closed, so a larger cell, which wasn't tried, might not hold the electron so. LAK's and HSE06's values are at r²SCAN's structure, and would differ at their own. No second code has repeated a film.", "lab_check": "Against the largest principal values at ten nuclei, of interstitial Zn in ZnSe, H in CaF₂, muonium in MgO and the radicals ZnH, GaO and InO, HSE06's median miss was 5%, with eight within 30%, which passes our bars of 15% and three quarters. r²SCAN's was 5%, and LAK's 6%. But the only Ga and In among them, in GaO and InO, were 46 and 68% too small in HSE06, 30 and 44% in r²SCAN, and 10 and 12% in LAK. We found no measured coupling of a vacancy, or in a film.", "series": "Hyperfine couplings: oxygen vacancies in amorphous In–Zn oxide (In:Zn = 1:1)", "cell": {"name": "cell 7, site 147", "atoms_with_no_defect": "In36 Zn36 O90", "side_Å": 12.81, "film's_density_g/cm³": 6.32}, "charge": "+1", "metals_about_the_vacant_site_in_the_perfect_film": "InZn2", "atoms_within_4_Å_of_the_defect_or_described_below,_by_their_numbers_in_this_cell,_xyz_in_Å": "the vacant site: 0.00 0.00 0.00; Zn 37: 0.43 -1.41 -0.79; Zn 52: -1.79 0.61 -0.15; In 2: 1.70 0.90 0.87; O 102: 0.42 1.60 2.38; O 103: 2.14 -2.01 -0.01; O 73: -1.49 2.34 -1.04; O 127: 1.24 -0.92 2.56; O 141: -0.77 -2.77 -1.44; O 106: 1.80 2.71 -0.24; O 81: 1.31 -1.52 -2.59; Zn 54: -0.46 -1.83 2.78; O 110: -3.02 0.04 -1.55; O 129: -2.91 1.37 1.23; O 116: 3.36 0.41 -0.68; Zn 56: -1.57 1.45 2.72; Zn 65: -2.52 -1.79 -1.77; Zn 50: -0.04 3.58 -0.48; Zn 60: -1.96 1.43 -2.76; Zn 64: 3.07 -1.23 -1.63; O 132: -1.67 -0.40 3.27; Zn 38: 0.74 -0.05 -3.67; Zn 71: 2.82 1.89 -1.85; O 79: 1.43 1.70 -3.17; In 30: 0.44 -3.47 -3.14", "electrons": "one more than O²⁻, OH⁻, H⁻ and H₂ need", "spin's_spread": {"r²SCAN": 0.086, "LAK": 0.084, "HSE06": 0.071}, "atom_with_the_most_spin_in_its_sphere": {"r²SCAN": "Zn 37", "LAK": "Zn 37", "HSE06": "Zn 37"}, "nuclei,_which_are_any_H_and_the_atoms_with_the_most_spin_or_contact_density": [{"nucleus": "⁶⁷Zn of atom 37", "neighbours": "O at 1.93, 1.97 and 2.01 Å; nearest metal Zn at 2.78 Å", "from_the_defect_Å": 1.67, "in_the_perfect_film": "O at 1.86, 1.93, 2.00 and 2.02 Å; nearest metal Zn at 2.75 Å", "moved_from_there_Å": 0.19, "spin_in_s,_p_and_d": {"r²SCAN": "0.051 0.055 0.000", "LAK": "0.053 0.058 -0.002", "HSE06": "0.054 0.056 0.000"}, "isotropic_coupling_MHz": {"r²SCAN": 228, "LAK": 227, "HSE06": 233}, "principal_values_MHz": {"r²SCAN": [217, 219, 246], "LAK": [216, 218, 247], "HSE06": [223, 225, 253]}}, {"nucleus": "⁶⁷Zn of atom 52", "neighbours": "O at 1.93, 1.95 and 1.97 Å; nearest metal Zn at 2.74 Å", "from_the_defect_Å": 1.89, "in_the_perfect_film": "O at 1.88, 1.95, 1.99 and 2.04 Å; nearest metal Zn at 2.73 Å", "moved_from_there_Å": 0.11, "spin_in_s,_p_and_d": {"r²SCAN": "0.025 0.036 0.004", "LAK": "0.024 0.037 0.005", "HSE06": "0.026 0.037 0.003"}, "isotropic_coupling_MHz": {"r²SCAN": 109, "LAK": 100, "HSE06": 112}, "principal_values_MHz": {"r²SCAN": [102, 102, 123], "LAK": [92, 93, 115], "HSE06": [105, 105, 126]}}, {"nucleus": "¹⁷O of atom 73", "neighbours_(and_how_many_O_each_metal_has)": "Zn at 1.97 Å (3 O), Zn at 1.99 Å (4 O), Zn at 2.00 Å (4 O), In at 2.34 Å (5 O)", "from_the_defect_Å": 2.97, "in_the_perfect_film": "Zn at 1.98 Å (4 O), Zn at 1.99 Å (4 O), Zn at 2.04 Å (4 O), In at 2.24 Å (5 O)", "moved_from_there_Å": 0.18, "spin_in_s,_p_and_d": {"r²SCAN": "0.002 0.043 0.000", "LAK": "0.002 0.046 0.000", "HSE06": "0.002 0.039 0.000"}, "isotropic_coupling_MHz": {"r²SCAN": -14.1, "HSE06": -13.5}, "principal_values_MHz": {"r²SCAN": [-5.8, -5.9, -30.7], "LAK": [-7.9, -8.1, -32.6], "HSE06": [-5.9, -6.0, -28.7]}}, {"nucleus": "¹⁷O of atom 103", "neighbours_(and_how_many_O_each_metal_has)": "Zn at 1.97 Å (3 O), Zn at 2.03 Å (4 O), In at 2.13 Å (5 O), In at 2.22 Å (6 O)", "from_the_defect_Å": 2.93, "in_the_perfect_film": "Zn at 2.00 Å (4 O), Zn at 2.01 Å (4 O), In at 2.10 Å (5 O), In at 2.20 Å (6 O)", "moved_from_there_Å": 0.14, "spin_in_s,_p_and_d": {"r²SCAN": "0.003 0.041 0.000", "LAK": "0.003 0.041 0.000", "HSE06": "0.003 0.039 0.000"}, "isotropic_coupling_MHz": {"r²SCAN": -25.1, "LAK": -27.0, "HSE06": -26.2}, "principal_values_MHz": {"r²SCAN": [-17.0, -17.2, -41.1], "LAK": [-19.2, -19.4, -42.2], "HSE06": [-18.3, -18.5, -41.9]}}, {"nucleus": "¹¹⁵In of atom 2", "neighbours": "O at 2.10, 2.11, 2.13, 2.32 and 2.53 Å; nearest metal Zn at 3.10 Å", "from_the_defect_Å": 2.11, "in_the_perfect_film": "O at 2.07, 2.11, 2.13, 2.14 and 2.42 Å; nearest metal Zn at 3.09 Å", "moved_from_there_Å": 0.09, "spin_in_s,_p_and_d": {"r²SCAN": "0.010 0.020 0.008", "LAK": "0.009 0.021 0.008", "HSE06": "0.015 0.023 0.008"}, "isotropic_coupling_MHz": {"r²SCAN": 296, "LAK": 227, "HSE06": 414}, "principal_values_MHz": {"r²SCAN": [269, 270, 349], "LAK": [199, 200, 283], "HSE06": [383, 384, 475]}}, {"nucleus": "¹¹⁵In of atom 30", "neighbours": "O at 2.13, 2.17, 2.18, 2.20, 2.21 and 2.58 Å; nearest metal Zn at 2.97 Å", "from_the_defect_Å": 4.7, "in_the_perfect_film": "O at 2.14, 2.18, 2.18, 2.19, 2.20 and 2.45 Å; nearest metal Zn at 2.95 Å", "moved_from_there_Å": 0.11, "spin_in_s,_p_and_d": {"r²SCAN": "0.001 0.000 0.000", "LAK": "0.001 0.000 0.000", "HSE06": "0.002 0.000 0.000"}, "isotropic_coupling_MHz": {"r²SCAN": 40.0, "LAK": 31.9, "HSE06": 46.8}, "principal_values_MHz": {"r²SCAN": [39.1, 39.5, 41.5], "LAK": [30.9, 31.6, 33.2], "HSE06": [45.9, 46.1, 48.3]}}], "ESR_pattern's_standard_deviation_mT": {"whole": {"r²SCAN": 31.0, "LAK": 24.0, "HSE06": 43.1}, "without_the_nucleus_that_adds_most": {"r²SCAN": 4.8, "LAK": 4.1, "HSE06": 5.6}}, "run_times": ["r²SCAN single point with spin, and hyperfine couplings, in VASP (161 atoms): 1,875 s on 16 vCPUs (AMD EPYC).", "LAK single point with spin, and hyperfine couplings, in VASP (161 atoms): 1,720 s on 16 vCPUs (Intel Xeon).", "HSE06 single point with spin, and hyperfine couplings, in VASP (161 atoms): 2,828 s on 32 vCPUs (Intel Xeon)."]}